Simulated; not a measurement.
{"formula": "C13H14BN3O", "space_group": "P1", "property": "relaxed structure and formation energy", "method": {"name": "r²SCAN+rVV10", "program": "dft", "known_error": "On molecular and organic crystals with hydrogen in our tests, none with a Hubbard U, it put 14 formation energies 0.1 eV per atom below their measured enthalpies, and made volumes 5% too small, on average. Its competing phases and elements may have used any of our builds. Put on one zero, their energies agreed within 0.13 meV per atom in nine of ten, but about one magnetic run in fifty ended in another state."}, "notes": ["The hull is built from a list of measured and predicted phases of these elements, in the same method. Most of those were relaxed by a learned potential and then loosely by DFT, which in a few left the potential's cell as it was.", "The formation energy leaves out zero-point energy, which matters with so much hydrogen.", "The cohesive energy is relative to free atoms, and not to free molecules.", "An organic compound can lie far above the hull and still keep, since its bonds change only over high barriers.", "The groups are judged by their atoms' distances, and leave out bonds to metals.", "A label such as C1 counts that element's sites, in the structure's order.", "The formation energy is relative to graphite, H₂ molecules, α-rhombohedral B, O₂ molecules and N₂ molecules.", "Our list of phases has no other structure of this formula, so none was compared.", "In a crystal of molecules, the gap in r²SCAN+rVV10 was typically 35 to 45% narrower than by G₀W₀ in our tests."], "structure": {"cell": {"a": 6.587, "b": 6.626, "c": 7.822, "alpha": 72.97, "beta": 85.67, "gamma": 70.78}, "sites": [["C", "1a", 0, 0, 0], ["C", "1a", 0.0084, 0.2219, 0.0112], ["C", "1a", 0.0915, 0.3877, 0.4157], ["C", "1a", 0.1324, 0.5367, 0.8324], ["C", "1a", 0.1723, 0.3067, 0.8942], ["C", "1a", 0.1969, 0.2969, 0.2639], ["C", "1a", 0.2566, 0.0553, 0.2906], ["C", "1a", 0.2861, 0.6232, 0.7372], ["C", "1a", 0.3664, 0.1642, 0.8535], ["C", "1a", 0.4803, 0.4809, 0.6977], ["C", "1a", 0.5182, 0.2519, 0.7546], ["C", "1a", 0.6634, 0.4512, 0.2368], ["C", "1a", 0.771, 0.0259, 0.4099], ["H", "1a", -0.0201, 0.6476, 0.8619], ["H", "1a", 0.0048, 0.5667, 0.3662], ["H", "1a", 0.1477, 0.8648, 0.0533], ["H", "1a", 0.208, 0.3602, 0.5188], ["H", "1a", 0.247, 0.946, 0.4219], ["H", "1a", 0.2546, 0.8021, 0.6954], ["H", "1a", 0.2716, 0.3938, 0.1588], ["H", "1a", 0.3711, 0.9808, 0.2022], ["H", "1a", 0.4006, -0.0151, 0.8986], ["H", "1a", 0.5997, 0.5481, 0.6219], ["H", "1a", 0.6669, 0.141, 0.721], ["H", "1a", 0.8508, 0.3488, 0.9755], ["H", "1a", 0.8637, 0.9598, 0.0728], ["H", "1a", 0.981, 0.0122, 0.8598], ["B", "1a", 0.8532, 0.2354, 0.3435], ["O", "1a", 0.9471, 0.2667, 0.4893], ["N", "1a", 0.0456, 0.2021, 0.2048], ["N", "1a", 0.529, 0.6083, 0.1599], ["N", "1a", 0.7111, 0.8738, 0.462]], "relaxed_in": "r²SCAN+rVV10", "before_relaxation": {"source": "a measured one from the Crystallography Open Database", "space_group": "P1", "cell": {"a": 6.71, "b": 6.767, "c": 8.059, "alpha": 71.51, "beta": 84.68, "gamma": 70.16}, "sites": [["C", "1a", 0, 0, 0], ["C", "1a", 0.0109, 0.2157, 0.0129], ["C", "1a", 0.0907, 0.3604, 0.4119], ["C", "1a", 0.1364, 0.5254, 0.8332], ["C", "1a", 0.1742, 0.299, 0.8965], ["C", "1a", 0.1956, 0.2769, 0.2616], ["C", "1a", 0.2539, 0.0395, 0.2867], ["C", "1a", 0.2874, 0.6077, 0.7351], ["C", "1a", 0.3634, 0.1577, 0.8547], ["C", "1a", 0.4728, 0.4689, 0.6945], ["C", "1a", 0.512, 0.2438, 0.7524], ["C", "1a", 0.6667, 0.4344, 0.2359], ["C", "1a", 0.7742, 0.0092, 0.4036], ["H", "1a", 0.009, 0.622, 0.857], ["H", "1a", 0.0161, 0.5179, 0.3708], ["H", "1a", 0.1288, 0.883, 0.0463], ["H", "1a", 0.195, 0.3312, 0.4999], ["H", "1a", 0.2532, 0.9432, 0.405], ["H", "1a", 0.2622, 0.7591, 0.6965], ["H", "1a", 0.2694, 0.3635, 0.1736], ["H", "1a", 0.3637, 0.9766, 0.2132], ["H", "1a", 0.3908, 0.006, 0.895], ["H", "1a", 0.5728, 0.526, 0.6278], ["H", "1a", 0.6374, 0.1494, 0.7233], ["H", "1a", 0.872, 0.3279, 0.9767], ["H", "1a", 0.8822, 0.9674, 0.0659], ["H", "1a", 0.982, 0.0135, 0.8796], ["B", "1a", 0.8563, 0.2176, 0.3393], ["O", "1a", 0.946, 0.2425, 0.4819], ["N", "1a", 0.0463, 0.1882, 0.2025], ["N", "1a", 0.5333, 0.5869, 0.1628], ["N", "1a", 0.714, 0.8643, 0.4528]]}}, "values": {"formation_energy_eV_per_atom": -0.079, "energy_above_hull_meV_per_atom": 272, "cohesive_energy_eV_per_atom": 4.97, "band_gap_eV": 4.85, "gap_is_direct": false, "least_direct_gap_eV": 4.91, "density_g_per_cm3": 1.29, "volume_Å3_per_atom": 9.63, "magnetic_order": "none", "covalent_groups_of_non_metals_per_formula_unit": {"C13H14BN3O": 1}, "dimensions_of_bonding": 0, "is_polar": true, "nearest_neighbours_Å": {"C–H": 1.08, "C–N": 1.15, "C–C": 1.39, "C–O": 1.42, "B–O": 1.43}, "neighbours": {"C1": "3 H at 1.09 Å and 1 C at 1.52 Å", "C2 and C6": "1 H at 1.08 to 1.09 Å, 2 C at 1.47 to 1.52 Å and 1 N at 1.50 to 1.51 Å", "C3": "2 H at 1.09 and 1.10 Å (109° apart), 1 O at 1.42 Å and 1 C at 1.51 Å (O–C–C 105°)", "C4, C8, C9, C10 and C11": "1 H at 1.08 to 1.09 Å and 2 C at 1.39 to 1.40 Å (C–C–C 119 to 121°)", "C5": "3 C (2 at 1.40 and 1 at 1.51 Å)", "C7": "2 H at 1.08 Å (116° apart), 1 C at 1.47 Å and 1 N at 1.48 Å (C–C–N 61°)", "C12 and C13": "1 N at 1.15 to 1.16 Å and 1 B at 1.59 to 1.61 Å (N–C–B 178 to 179°)", "H1, H2, H3, H4, H5, H6, H7, H8, H9, H10, H11, H12, H13 and H14": "1 C at 1.08 to 1.10 Å", "B": "1 O at 1.43 Å, 2 C at 1.59 and 1.61 Å and 1 N at 1.61 Å", "O": "1 C at 1.42 Å and 1 B at 1.43 Å (C–O–B 108°)", "N1": "3 C (1 at 1.48, 1 at 1.50 and 1 at 1.51 Å) and 1 B at 1.61 Å", "N2 and N3": "1 C at 1.15 to 1.16 Å"}, "lowest_mixture_of_other_formulas": [{"formula": "C", "share_of_atoms": 0.359}, {"formula": "NH3", "space_group": "P2_13", "share_of_atoms": 0.3, "formation_energy_eV_per_atom": -0.365, "structure_is_from": "the Materials Project"}, {"formula": "CH4", "space_group": "I-43m", "share_of_atoms": 0.234, "formation_energy_eV_per_atom": -0.258, "structure_is_from": "the Materials Project"}, {"formula": "NH4B3O5", "space_group": "C2/c", "share_of_atoms": 0.081, "formation_energy_eV_per_atom": -1.793, "structure_is_from": "the Materials Project"}, {"formula": "BN", "space_group": "P6_3/mmc", "share_of_atoms": 0.025, "formation_energy_eV_per_atom": -1.409, "structure_is_from": "the Materials Project"}], "energy_above_that_mixture_meV_per_atom": 272}, "measured": ["Measured at an unlisted temperature: a = 6.710 Å, b = 6.767 Å, c = 8.059 Å, α = 71.51°, β = 84.68° and γ = 70.16° (Acta Crystallographica C, 2003; COD 2013645). The relaxed volume is 5.6% smaller. In the measured cell, the relaxed fractional coordinates put every atom but H within 0.11 Å of its measured place, and every H within 0.24 Å. A measured place of H is often rough, above all where it was found with X-rays, which hardly see H and put it too near the atom that it is bonded to. One C atom's nearest N in the measured crystal lies at 1.13 Å, and in the relaxed one those two lie 1.16 Å apart. Either the calculation or the measurement may be at fault, since published coordinates are often much less sure than the cell.", "Measured: volume 10.20 Å³/atom (293 K, diffraction)."], "notes_on_the_results": {"notes": ["DFT reaches this structure both by itself and after a learned potential has taken the relaxation's first steps. No distortion of lower symmetry was looked for, except any that an order of spins or orbitals brings, so the crystal may be unstable against one.", "Its volume ends 6% smaller than in the measured structure from which it began. The calculation leaves out thermal and zero-point expansion.", "The strongest bonds, judged by their lengths, form separate C₁₃H₁₄BON₃ groups, and the shortest contact between those is H–H at 2.07 Å. Between atoms other than H it is C–N at 3.08 Å.", "No moments survive from a start with parallel spins.", "The band gap is indirect, from the zone-boundary point k = (0, 0.5, 0.5) to the zone-boundary point k = (0.5, 0.5, 0.5). The least direct gap lies at the zone-boundary point k = (0.5, 0.5, 0.5). Here k is in the reciprocal axes of the conventional cell."]}, "run_times": {"relaxation_and_ground_state": ["The learned potential PET-MAD, first guess at the structure, which DFT may not use (32 atoms): 22 s on 4 vCPUs (Intel Xeon).", "r²SCAN+rVV10 single point, 2 runs (32 atoms, 36 k-points, spin-polarised): 8 to 11 s each on 16 vCPUs (AMD EPYC).", "r²SCAN+rVV10 relaxation, 5 runs (32 atoms): from 6 s (36 k-points, 2 steps) to 31 s (36 k-points, 14 steps) on 16 vCPUs (AMD EPYC), summing to 81 s.", "r²SCAN+rVV10 single point with band energies, 3 runs (32 atoms, 36 k-points): from 6 s (bands at 15 k-points) to 18 s (bands at 156 k-points) on 16 vCPUs (AMD EPYC), summing to 34 s.", "Together these used 37 vCPU-minutes."]}}